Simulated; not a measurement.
{"formula": "Ba5V5O14", "space_group": "P1", "property": "band gap", "method": {"name": "HSE06, without phonons or spin–orbit coupling", "program": "dft", "known_error": "In our tests on seven magnetic oxides of Ti or V, HSE06's gap was 0.9 to 2.2 eV wider than the measured one."}, "notes": ["The least direct gap is taken within one spin.", "HSE06 can hold up moments and open a false gap in a compound that is really a metal, as many with one d electron or a mixed valence are.", "Coordinates of k are in the reciprocal axes of the conventional cell.", "The remaining notes are on the crystal's structure and ground state.", "r²SCAN+U can choose the wrong magnetic order, or give one to a crystal that really has none."], "caution": "The crystal's structure or ground state is in some doubt; see the notes after the results.", "values": {"band_gap_eV": 0.81, "gap_type": "indirect", "valence_top_at": "zone-boundary point k = (0, 0.5, −0.5)", "conduction_bottom_at": "Γ", "least_direct_gap_eV": 1.11, "least_direct_gap_at": "zone-boundary point k = (0, 0.5, −0.5)", "sizes_of_the_largest_moments_within_atomic_spheres_μB": {"V": 1.46}}, "structure": {"cell": {"a": 5.766, "b": 5.709, "c": 23.713, "alpha": 90.22, "beta": 89.68, "gamma": 60.34}, "sites": [["Ba", "1a", 0, 0, 0], ["Ba", "1a", -0.0009, 0.0032, 0.8257], ["Ba", "1a", 0.0055, 1.0043, 0.4909], ["Ba", "1a", 0.0022, 1.0024, 0.3096], ["Ba", "1a", 0.3347, 0.3379, 0.7283], ["Ba", "1a", 0.3303, 0.3358, 0.9056], ["Ba", "1a", 0.3392, 0.3357, 0.3926], ["Ba", "1a", 0.3414, 0.3311, 0.2149], ["Ba", "1a", 0.7021, 0.6666, 0.6099], ["Ba", "1a", 0.6743, 0.6631, 0.1096], ["V", "1a", 0.0515, 0.9752, 0.1622], ["V", "1a", 0.2914, 0.3532, 0.0553], ["V", "1a", 0.3347, 0.3383, 0.543], ["V", "1a", 0.6524, 0.6689, 0.9715], ["V", "1a", 0.6695, 0.6732, 0.7554], ["V", "1a", 0.6637, 0.6708, 0.8628], ["V", "1a", 0.6708, 0.6707, 0.3572], ["V", "1a", 0.6736, 0.67, 0.4632], ["V", "1a", 0.6809, 0.6622, 0.2476], ["V", "1a", 1.0016, 0.0058, 0.675], ["O", "1a", 0.0097, 0.5015, 0.509], ["O", "1a", 0.1917, 0.1573, 0.1103], ["O", "1a", 0.2704, 0.3407, 0.6132], ["O", "1a", 0.196, 0.6441, 0.1112], ["O", "1a", 0.3358, 0.8389, 0.7002], ["O", "1a", 0.3683, 0.8165, 0.2075], ["O", "1a", 0.3528, 0.8207, 0.9147], ["O", "1a", 0.373, 0.8167, 0.4105], ["O", "1a", 0.5058, 0.5045, 0.5175], ["O", "1a", 0.5149, 1.0035, 0.0191], ["O", "1a", 0.5176, 0.5192, 0.811], ["O", "1a", 0.5129, 0.4811, 0.0191], ["O", "1a", 0.5116, 0.975, 0.8093], ["O", "1a", 0.5073, 1.0026, 0.5125], ["O", "1a", 0.5254, 0.9655, 0.3048], ["O", "1a", 0.5296, 0.5137, 0.3053], ["O", "1a", 0.9287, 0.0224, 0.6047], ["O", "1a", 0.7989, 0.828, 0.9144], ["O", "1a", 0.8114, 0.3688, 0.9161], ["O", "1a", 0.8224, 0.366, 0.4077], ["O", "1a", 0.8428, 0.8409, 0.2014], ["O", "1a", 0.8291, 0.8178, 0.4056], ["O", "1a", 0.8321, 0.3401, 0.7071], ["O", "1a", 0.8439, 0.3193, 0.2015], ["O", "1a", 0.8405, 0.8371, 0.7086], ["O", "1a", 0.9682, 0.5193, 0.8127], ["O", "1a", 1.0117, 0.4946, 0.0135], ["O", "1a", 0.971, 0.519, 0.2997]], "relaxed_in": "r²SCAN+U (U = 1 eV on V)", "starting_structure": "a calculated one from the Materials Project"}, "ground_state": {"method": "r²SCAN+U", "program": "dft", "energy_above_hull_meV_per_atom": 29, "band_gap_eV": 0.0, "magnetic_order": "ferromagnetic", "kind_of_order_is_decided_in_this_method": false}, "notes_on_the_results": {"notes": ["Both edges belong to the majority spin.", "The structure was relaxed as a metal's, since r²SCAN+U leaves it no gap.", "The remaining notes are on the crystal's structure and ground state.", "The crystal's relaxation moved far from the starting structure.", "Started from a learned potential's guess instead, DFT relaxes the crystal into another form, with space group Cc and 14.47 Å³ per atom, which is 28 meV per atom lower.", "Another structure of this formula, one from the Materials Project in space group P-3m1, lies 26 meV per atom below the crystal.", "The lowest calculated mixture of competing phases rests on the fitted energy of V, with which that metal's compounds are usually off by 0.1 eV for each of its atoms, and seldom by over 0.3. Alloys and other metal-rich compounds of V are left out in r²SCAN+U, and one of them might lower the mixture.", "The magnetic order is undecided, since the lowest states are too close to rank with confidence.", "The crystal comes out as a metal with its U, which suits insulators: a U favours moments, and an order of charges or orbitals that would open a gap can be missed."]}, "run_times": {"this_property": ["HSE06 single point with band energies, 3 runs (48 atoms, 16 k-points, spin-polarised): from 3.0 min (bands at 4 k-points) to 5.1 min (bands at 8 k-points) on 32 vCPUs (AMD EPYC), summing to 12 min.", "PBEsol+U single point, 2 runs (48 atoms, 9 k-points, spin-polarised): 19 to 22 s each on 16 vCPUs (AMD EPYC).", "PBEsol+U search for the lowest filling of the orbitals (48 atoms, 9 k-points, spin-polarised, light settings): 5.1 min on 16 vCPUs (AMD EPYC).", "Together these used 7.7 vCPU-hours."]}}